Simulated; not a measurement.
{"formula": "Fe2Rh9Ir", "space_group": "P4/mmm", "property": "relaxed structure and formation energy", "method": {"name": "r²SCAN", "program": "dft", "known_error": "On magnetic metals in our tests, it missed measured formation enthalpies by 0.08 eV per atom and volumes by 2% on average. Its competing phases and elements may have used any of our builds. Put on one zero, their energies agreed within 0.13 meV per atom in nine of ten, but about one magnetic run in fifty ended in another state."}, "notes": ["A learned potential took the relaxation's first steps, and DFT finished it. No distortion of lower symmetry was looked for, except any that an order of spins or orbitals brings, so the crystal may be unstable against one.", "The values with spin–orbit coupling rest on a further run, with no atom moved and the spins started along c. All the others leave it out.", "The hull is built from a list of measured and predicted phases of these elements, in the same method. Most of those were relaxed by a learned potential and then loosely by DFT, which in a few left the potential's cell as it was.", "In our tests the cohesive energies of 22 transition metals missed by 0.4 eV per atom on average, and a compound carries its elements' errors in proportion.", "The states at the Fermi level are averaged over about 0.1 eV.", "A label such as Rh1 counts that element's sites, in the structure's order.", "The formation energy is relative to ferromagnetic bcc Fe, fcc Rh and fcc Ir.", "Our list of phases has no other structure of this formula, so none was compared.", "r²SCAN puts the magnetic metals Cr, Fe and Co too low in energy beside many of their compounds, so one that has been made can seem unstable, most of all where that element is among its competing phases. In our tests, the formation energies of CoSb, Co₂P, Zr₂Co, HfCo₂, FeGe, FeSi and Cr₃Si lay about 0.1 to 0.2 eV per atom above measured ones, but those of Pt's alloys with Cr or Fe (CrPt₃, FePt, FePt₃ and Fe₃Pt) lay about as far below.", "r²SCAN can give a metal moments that are too large, or that the real one lacks, and can choose the wrong order."], "structure": {"cell": {"a": 3.791, "c": 11.36}, "sites": [["Fe", "2g", 0, 0, 0.338], ["Rh", "1c", 0.5, 0.5, 0], ["Rh", "2e", 0, 0.5, 0.5], ["Rh", "2h", 0.5, 0.5, 0.3339], ["Rh", "4i", 0, 0.5, 0.1671], ["Ir", "1a", 0, 0, 0]], "relaxed_in": "r²SCAN", "before_relaxation": {"source": "a calculated one from the Alexandria database", "space_group": "P4/mmm", "cell": {"a": 3.825, "c": 11.45}, "sites": [["Fe", "2g", 0, 0, 0.3364], ["Rh", "1c", 0.5, 0.5, 0], ["Rh", "2e", 0, 0.5, 0.5], ["Rh", "2h", 0.5, 0.5, 0.3336], ["Rh", "4i", 0, 0.5, 0.168], ["Ir", "1a", 0, 0, 0]]}}, "values": {"formation_energy_eV_per_atom": -0.071, "energy_above_hull_meV_per_atom": 25, "cohesive_energy_eV_per_atom": 5.52, "band_gap_eV": 0.0, "states_at_fermi_level_per_eV_per_atom": 0.97, "unenhanced_sommerfeld_coefficient_mJ_per_K2_per_mol_of_atoms": 2.28, "density_g_per_cm3": 12.51, "volume_Å3_per_atom": 13.6, "magnetic_order": "antiferromagnetic", "kind_of_order_is_decided_in_this_method": true, "net_moment_μB_per_formula_unit": 0.0, "formation_energy_with_spin_orbit_eV_per_atom": -0.073, "band_gap_with_spin_orbit_eV": 0.0, "states_at_fermi_level_with_spin_orbit_per_eV_per_atom": 0.98, "dimensions_of_bonding": 3, "is_polar": false, "nearest_neighbours_Å": {"Fe–Rh": 2.64, "Rh–Rh": 2.67, "Rh–Ir": 2.68}, "neighbours": {"Fe": "12 Rh (4 at 2.64, 4 at 2.68 and 4 at 2.71 Å) [cuboctahedron]", "Rh1": "4 Ir at 2.68 Å and 8 Rh at 2.68 Å [cuboctahedron]", "Rh2": "4 Fe at 2.64 Å and 8 Rh (4 at 2.67 and 4 at 2.68 Å) [cuboctahedron]", "Rh3": "8 Rh (4 at 2.67 and 4 at 2.68 Å) and 4 Fe at 2.68 Å [cuboctahedron]", "Rh4": "8 Rh at 2.68 Å, 2 Ir at 2.68 Å and 2 Fe at 2.71 Å [cuboctahedron]", "Ir": "12 Rh at 2.68 Å [cuboctahedron]"}, "shortest_distances_of_other_pairs_Å": {"Fe–Fe": 3.68, "Ir–Ir": 3.79, "Fe–Ir": 3.84}, "lowest_mixture_of_other_formulas": [{"formula": "FeRh6Ir", "space_group": "Fm-3m", "share_of_atoms": 0.667, "formation_energy_eV_per_atom": -0.083, "structure_is_by_analogy": true}, {"formula": "FeRh7", "space_group": "Fm-3m", "share_of_atoms": 0.222, "formation_energy_eV_per_atom": -0.065, "structure_is_from": "Alexandria"}, {"formula": "FeRh", "space_group": "Pm-3m", "share_of_atoms": 0.111, "formation_energy_eV_per_atom": -0.235, "structure_is_from": "the Materials Project"}], "energy_above_that_mixture_meV_per_atom": 25}, "run_times": {"relaxation_and_ground_state": ["The learned potential PET-OMat, first guess at the structure, which DFT may not use (12 atoms): 9 s on 4 vCPUs (AMD EPYC).", "r²SCAN single point, 5 runs (12 atoms): from 14 s (50 k-points, spin-polarised) to 55 s (288 k-points, spin-polarised, light settings) on 4 vCPUs (Intel Xeon), summing to 2.9 min.", "r²SCAN single point, 13 runs (spin-polarised): from 14 s (24 atoms, 144 k-points, light settings) to 42 s (48 atoms, 72 k-points, light settings) on 16 vCPUs (AMD EPYC), summing to 4.0 min.", "r²SCAN relaxation, 4 runs (12 atoms, spin-polarised): from 10 s (256 k-points, 5 steps) to 56 s (486 k-points, 4 steps) on 16 vCPUs, summing to 2.0 min.", "r²SCAN single point with band energies (12 atoms, 486 k-points, bands at 126 k-points, spin-polarised): 33 s on 16 vCPUs (AMD EPYC).", "r²SCAN single point with density of states (12 atoms, 128 k-points, 1,024-point k-mesh for the density of states, spin-polarised): 20 s on 16 vCPUs (AMD EPYC).", "r²SCAN+SOC single point with density of states (12 atoms, 128 k-points, 1,024-point k-mesh for the density of states): 39 s on 16 vCPUs (AMD EPYC).", "Together these used 2.2 vCPU-hours."]}}